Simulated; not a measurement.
{"formula": "CsC2N5", "space_group": "C2/c", "property": "spin–orbit splittings at the band edges", "method": {"name": "r²SCAN with spin–orbit coupling", "program": "dft", "known_error": "In our tests on 11 semiconductors with no atom heavier than tellurium, r²SCAN's split-off energies were typically 5% under the measured ones (in Carrier and Wei, arXiv:cond-mat/0403409), while its gaps are usually too narrow, and its spin splittings have had only one test against measurement (Sakano et al., arXiv:1205.3005)."}, "notes": ["The bands, and so the gap, were made self-consistent with spin–orbit coupling, with no atom moved.", "The crystal has an inversion, which with time reversal keeps every level twofold, so no band's spins are split.", "The remaining notes are on the crystal's structure and ground state.", "The gap in r²SCAN is typically 20 to 30% too narrow, by our tests."], "values": {"r²SCAN_gap_without_the_coupling_eV": 4.69, "r²SCAN_gap_with_the_coupling_eV": 4.69, "valence_top_at": "Γ", "conduction_bottom_at": "Γ", "valence_spin_splitting_meV": 0, "valence_spin_splitting_coefficient_α_eV_Å": 0, "conduction_spin_splitting_meV": 0, "conduction_spin_splitting_coefficient_α_eV_Å": 0}, "structure": {"cell": {"a": 8.424, "b": 11.095, "c": 6.908, "beta": 120.76}, "sites": [["Cs", "4e", 0, 0.1122, 0.25], ["C", "4e", 0, 0.5779, 0.25], ["C", "4e", 0, 0.7052, 0.25], ["N", "4e", 0, 0.8095, 0.25], ["N", "8f", 0.0871, 0.3981, 0.2758], ["N", "8f", 0.147, 0.4894, 0.7937]], "relaxed_in": "r²SCAN", "starting_structure": "a measured one from the Crystallography Open Database"}, "ground_state": {"method": "r²SCAN", "program": "dft", "energy_above_hull_meV_per_atom": 246, "magnetic_order": "none"}, "notes_on_the_results": {"notes": ["Without the coupling, neither edge is a threefold level that lies clear of the other bands, so no split-off energy is given."]}, "run_times": {"this_property": ["r²SCAN+SOC single point with band energies (16 atoms, 36 k-points, with a search for the band edges over many further k-points): 16 s on 16 vCPUs (AMD EPYC)."]}}